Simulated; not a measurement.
{"molecule": "SnF3I", "what": "The cross section and rate for the ionisation of trifluoroiodotin by electrons, with its polarisability, in the gas", "formula": "F3ISn", "about": "Each species is calculated as one molecule in vacuum, in its lowest form found. Molecules are chosen to fill series, and some have never been made.", "series": ["The ions of MF3I, in the gas", "The ions of SnIX3, in the gas", "The ions of SnF3X, in the gas", "The ions of SnFₙI, in the gas", "The ions of SnF₄₋ₙIₙ, in the gas"], "method": {"structure": "The lowest form found of the neutral, a singlet, from starts that the learned potential OrbMol-v2 proposed. It was relaxed in ωB97X-D3(BJ), in PySCF.", "cross_section": "The binary-encounter-Bethe (BEB) model of Kim and Rudd (Phys. Rev. A 50, 3954), a formula with no fitted constant, on the binding and kinetic energies of Hartree–Fock orbitals from PySCF 2.15.1. Those are in def2-TZVP. The level with the largest share (92%) of the orbital that ωB97X-D3(BJ)'s ion lacks is moved to ωB97M-V's vertical ionisation energy, as is any that lies above that, and the others keep Hartree–Fock's energies, which are often too deep. The rates depend strongly on those levels, so they're rougher than the peak. It's the total over all the ions that a collision gives, but leaves out excitation followed by autoionisation. Orbitals of like energies are listed together. Atoms beyond Ne have that basis uncontracted, and SBKJC core potentials, after Huo and Kim (Chem. Phys. Lett. 319, 576). Ionisation from those cores is left out.", "on_G₀W₀'s_levels": "The same sum, on ωB97X-D3(BJ)'s orbitals in that basis, with their binding energies from PySCF's G₀W₀ (density-fitted, by analytic continuation), and with no level moved. Each estimates a band of the photoelectron spectrum, without spin–orbit coupling, though beyond about 20 eV a real band often breaks up into satellites. Levels that DFT puts deeper than 40 eV only keep DFT's energies, and are marked so. A level's make-up is Löwdin's, in the free atoms' orbitals.", "dipole_and_polarisability": "ωB97M-V without its VV10 term, in PySCF, with all electrons in x2c-TZVPPall and diffuse functions. The polarisability is the electronic part alone, from the dipole in small static fields."}, "checks_against_measurements": ["On 13 measured peak cross sections of main-group molecules (etchants, CO2 and halides of Si, Ga, Ge and Sn), BEB on Hartree–Fock's levels is off by a mean of 1.54 Å² (20.6%), and it misses the limits that were set beforehand (20% in values, 50% in their differences, and 85% of those with the right sign). Its mean signed error is -9.8%, and its largest is 3.71 Å². Its differences between related molecules are 38% off, and 10 of the 11 that are clearly not zero have the right sign. On those 13, BEB on G₀W₀'s levels is off by 22.7%, and misses the limits too. On 7 more (alcohols, oxides of nitrogen and C2H2), which are too few to judge, the two are off by 12.5% and 20.6%, or 16.1% and 19.5% with a rough value for SiMe4.", "The rates, and the cross sections away from the peak, aren't checked.", "On 240 measured photoelectron bands up to 20 eV, of 50 small closed-shell molecules with no metal (matched in order), G₀W₀ is off by a mean of 0.24 eV (1.6%) and at most 1.0 eV, which passes the limit of 3% that was set beforehand. On 58 measured first bands of closed shells, many with heavy atoms, G₀W₀ is off by a mean of 0.15 eV (1.3%) and at most 0.5 eV, which passes the limit of 3% that was set beforehand. Radicals' aren't checked.", "On 16 measured polarisabilities (of hydrides, halides, three metallocenes and OsO4), ωB97M-V is off by a mean of 0.31 Å³ (3.6%), which passes the limit of 6% that was set beforehand, as do its trends. It had no case like this one, so this counts as unchecked."], "vertical_ionisation_energy_eV": {"ωB97M-V": 11.07, "PBE0-D3(BJ)": 11.1, "r²SCAN-D4": 11.05, "B2GP-PLYP-D3(BJ)": 11.11, "CCSD(T)": 11.14}, "Hartree–Fock_orbitals_[binding_eV,kinetic_eV,electrons]": [[11.9, 13.7, 4, "moved to the ionisation energy"], [14.0, 25.8, 2], [17.4, 83.4, 10], [18.2, 74.8, 6], [20.6, 59.5, 2], [26.0, 10.5, 2], [42.4, 104.1, 6], [715.3, 1013.5, 6]], "BEB_cross_section_Å²": {"12 eV": 0.285, "15 eV": 1.26, "20 eV": 3.05, "30 eV": 6.18, "50 eV": 8.89, "70 eV": 9.65, "100 eV": 9.65, "200 eV": 8.03, "500 eV": 4.95, "1000 eV": 3.07}, "its_peak": {"eV": 83, "Å²": 9.74}, "BEB_rate_coefficient_for_Maxwellian_electrons_m³_per_s": {"kT = 2 eV": {"value": 1.8e-16, "with_the_methods'_highest_and_lowest_ionisation_energies": [1.7e-16, 1.8e-16]}, "kT = 3 eV": {"value": 1.6e-15, "with_the_methods'_highest_and_lowest_ionisation_energies": [1.6e-15, 1.6e-15]}, "kT = 5 eV": {"value": 1.1e-14, "with_the_methods'_highest_and_lowest_ionisation_energies": [1.1e-14, 1.1e-14]}, "kT = 10 eV": {"value": 6.2e-14, "with_the_methods'_highest_and_lowest_ionisation_energies": [6.1e-14, 6.2e-14]}}, "on_G₀W₀'s_levels": {"G₀W₀_levels_[binding_eV,kinetic_eV,electrons,make-up]": [[11.5, 14.9, 4, "95% I 5p"], [13.4, 41.2, 2, "52% I 5p, 37% F 2p"], [15.0, 85.9, 6, "99% F 2p"], [15.3, 82.5, 4, "99% F 2p"], [15.8, 64.4, 2, "75% F 2p"], [16.3, 74.8, 4, "89% F 2p"], [18.7, 54.2, 2, "59% F 2p, 23% Sn 5s"], [23.0, 10.7, 2, "83% I 5s"], [36.3, 104.6, 6, "91% F 2s"], [673.6, 1012.9, 6, "100% F 1s", "DFT's"]], "BEB_cross_section_Å²": {"12 eV": 0.128, "15 eV": 1.03, "20 eV": 3.35, "30 eV": 6.85, "50 eV": 9.87, "70 eV": 10.7, "100 eV": 10.7, "200 eV": 8.94, "500 eV": 5.5, "1000 eV": 3.41}, "its_peak": {"eV": 83, "Å²": 10.8}, "BEB_rate_coefficient_for_Maxwellian_electrons_m³_per_s": {"kT = 2 eV": 1.5e-16, "kT = 3 eV": 1.5e-15, "kT = 5 eV": 1.2e-14, "kT = 10 eV": 6.7e-14}, "agreement": "Its first level, at 11.52 eV, is 1% above ωB97M-V's vertical ionisation energy without its spin–orbit shift. Its peak is 11% above that on Hartree–Fock's levels, and its rate at kT = 3 eV is 6% below theirs."}, "in_ωB97M-V": {"dipole_moment_D": 3.25, "mean_polarisability_Å³": 10.1}, "atoms_in_ωB97X-D3(BJ)_Å": "Sn 0.000 0.000 0.000; F -0.087 1.471 -1.184; F -0.949 0.537 1.544; F 1.809 -0.118 0.534; I -0.878 -2.186 -1.028", "run_times": ["ωB97X-D3(BJ) relaxations of a neutral species, with its vibrations, and its single points in four functionals and with spin–orbit coupling, and its ions at that structure, its Hartree–Fock orbitals and its dipole in small fields, in PySCF (5 atoms): 337 s on 8 vCPUs (AMD EPYC).", "ωB97X-D3(BJ) single points of a neutral and its cation, with the neutral's Hartree–Fock orbitals and G0W0 levels, in PySCF (5 atoms): 73 s on 4 vCPUs (Intel Xeon)."]}